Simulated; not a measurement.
{"formula": "SeF", "space_group": "P1", "property": "electric field gradients and quadrupole couplings", "method": {"name": "r²SCAN+rVV10", "program": "dft", "known_error": "In our tests on 74 crystals, 83 quadrupole couplings of various elements lay typically 10% from the measured ones, and within 25% four times in five, though small ones can be far off."}, "notes": ["The gradients are for atoms at rest. Vzz is the tensor's principal value of largest size. A site's number counts its element's sites in the structure's order.", "The remaining notes are on the crystal's structure and ground state.", "The gap of a halide in r²SCAN+rVV10 is typically 25 to 35% too narrow, by our tests."], "values": {"sites": {"Se1": {"Vzz_1e21_V_per_m2": -51.9, "asymmetry": 0.4}, "Se2": {"Vzz_1e21_V_per_m2": -23.2, "asymmetry": 0.26}, "Se3": {"Vzz_1e21_V_per_m2": -62.9, "asymmetry": 0.35}, "Se4": {"Vzz_1e21_V_per_m2": -59.0, "asymmetry": 0.38}, "F1": {"Vzz_1e21_V_per_m2": 16.0, "asymmetry": 0.12, "Vzz_axis": "towards a neighbouring Se"}, "F2": {"Vzz_1e21_V_per_m2": 24.3, "asymmetry": 0.16, "Vzz_axis": "towards a neighbouring Se"}, "F3": {"Vzz_1e21_V_per_m2": 16.0, "asymmetry": 0.11, "Vzz_axis": "towards a neighbouring Se"}, "F4": {"Vzz_1e21_V_per_m2": 23.0, "asymmetry": 0.17, "Vzz_axis": "towards a neighbouring Se"}}}, "structure": {"cell": {"a": 4.874, "b": 4.861, "c": 7.541, "alpha": 100.57, "beta": 103.21, "gamma": 105.19}, "sites": [["Se", "1a", 0, 0, 0], ["Se", "1a", 0.0069, 0.6572, 0.6195], ["Se", "1a", 0.3664, 0.8581, 0.189], ["Se", "1a", 0.5623, 0.6185, -0.0212], ["F", "1a", 0.131, 0.9684, 0.5235], ["F", "1a", 0.6583, 0.6945, 0.5509], ["F", "1a", 0.8182, 0.3326, 0.6877], ["F", "1a", 0.9585, 0.4286, 0.4031]], "relaxed_in": "r²SCAN+rVV10", "starting_structure": "a calculated one from the Alexandria database"}, "ground_state": {"method": "r²SCAN+rVV10", "program": "dft", "energy_above_hull_meV_per_atom": 40, "magnetic_order": "none"}, "notes_on_the_results": {"notes": ["By Löwdin's projections, F1's p orbital along the axis of Vzz holds 1.68 electrons, and the two across it 1.94 each on average; F2's p orbital along the axis of Vzz holds 1.59 electrons, and the two across it 1.94 each on average; F4's p orbital along the axis of Vzz holds 1.60 electrons, and the two across it 1.94 each on average. These counts move charge from anions to cations, so they compare only between sites with like neighbours, and to about 0.03 electron. In our tests such counts followed large changes of a gradient, but not always those of about 10%.", "The remaining notes are on the crystal's structure and ground state.", "Another structure of this formula, one from Alexandria in space group P1 too but with its atoms arranged differently, lies 7 meV per atom below the crystal."]}, "run_times": {"this_property": ["r²SCAN+rVV10 single point with electric field gradients (8 atoms, 294 k-points): 17 s on 16 vCPUs (AMD EPYC).", "r²SCAN+rVV10 single point (8 atoms, 294 k-points): 20 s on 16 vCPUs (AMD EPYC).", "Together these used 9.9 vCPU-minutes."]}}